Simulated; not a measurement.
{"formula": "Bi12SiO20", "space_group": "I23", "property": "point defect", "of": {"defect": "Ni on Bi's site"}, "method": {"name": "r²SCAN supercell at one k-point, searched from several starting structures in PBEsol, relaxed in VASP, given its energies by single points in our DFT code, corrected for its size, and set against HSE06's band edges", "program": "VASP 6.6.1 for the supercells' structures, with our DFT code for their energies, our DFT code for the band edges and the permittivity, and pydefect 0.10.1 for the correction", "known_error": "Twenty-nine levels of Ti to Cu, nearly all in tetrahedral semiconductors, were 0.2 eV from measured ones on average, but both in gaps of over 3.5 eV were 0.8 too high; formation energies were 0.5 eV off for Schottky and Frenkel pairs, nearly all in halides, and a like calculation of neutral oxygen vacancies was 0.8 eV off. All those tests but the oxygen vacancies' had VASP's energies for the supercells, and not our DFT code's. The cells weren't relaxed again in our DFT code, which would usually change the energies only slightly. A capture's relaxation and emission peak are more sensitive to that."}, "notes": ["Where Ni has a partly filled d or f shell, its levels are less sure, since r²SCAN misplaces such a shell.", "The remaining notes are on the crystal's structure and ground state.", "With spin–orbit coupling a gap in r²SCAN is usually too narrow, so it needn't be nearer the real one than the gap without."], "caution": "Some of these results are doubtful; see the notes after them.", "structure": {"cell": {"a": 10.147}, "sites": [["Bi", "24f", 0.0162, 0.1759, 0.3178], ["Si", "2a", 0, 0, 0], ["O", "8c", 0.1972, 0.1972, 0.1972], ["O", "8c", 0.4061, 0.4061, 0.4061], ["O", "24f", 0.0136, 0.3667, 0.7503]], "relaxed_in": "r²SCAN", "starting_structure": "a measured one from the Crystallography Open Database"}, "values": {"host_band_gap_eV": 3.61, "stable_charges": [1, 0, -1, -2, -3], "transition_levels": [{"charges": "+1/0", "above_valence_band_eV": 0.21, "below_conduction_band_eV": 3.4}, {"charges": "0/-1", "above_valence_band_eV": 1.23, "below_conduction_band_eV": 2.38}, {"charges": "-1/-2", "above_valence_band_eV": 2.97, "below_conduction_band_eV": 0.64}, {"charges": "-2/-3", "above_valence_band_eV": 3.27, "below_conduction_band_eV": 0.34}], "formation_energy_with_fermi_level_at_valence_band_top_eV": {"+1": 1.66, "0": 1.87, "-1": 3.1, "-2": 6.07, "-3": 9.34}, "formation_energy_with_fermi_level_in_mid_gap_eV": 1.3, "growth_for_these_energies": {"favours_the_defect": "most", "chemical_potentials_from_elements_at_0_K_eV": {"Ni": -1.24, "Bi": -1.6}, "in_equilibrium_with": ["O₂ gas at 1000 K and 1 bar", "solid Bi₄Si₃O₁₂ from the Materials Project", "solid NiO from the Materials Project"]}, "unpaired_electrons": {"+1": 0, "0": 1, "-1": 2, "-2": 1, "-3": 0}, "capture_of_a_carrier": {"charge_before": 0, "captures": "electron", "zero_phonon_line_eV": 2.38, "relaxation_energy_eV": 1.11, "mean_phonon_energy_meV": 57, "huang_rhys_factor": null, "classical_barrier_to_nonradiative_capture_eV": 0.36, "emission_peak_if_radiative_eV": 1.27, "emission_width_at_300_K_eV": 0.66}}, "ground_state": {"method": "r²SCAN", "program": "our DFT code", "energy_above_hull_meV_per_atom": 0, "magnetic_order": "none"}, "notes_on_the_results": {"notes": ["Charges from +1 to −3 were calculated, in a supercell of 66 atoms whose images lie 10.1 Å apart. There, at one mean-value k-point, away from Γ, VASP relaxed 22 defect structures with PBEsol, and then, with r²SCAN, the best at each charge that the defect held. A relaxation stops, often at its first step in the second functional, once it is predicted to gain under 4 meV more in the first or 8 meV in the second, and that gain is counted. One that runs out of steps may have up to 50 meV left. The size correction (after Kumagai and Oba) uses a static permittivity of 42.", "Aligned by the mean electrostatic potential, HSE06's valence-band top lies 0.53 eV below r²SCAN's, and its conduction-band bottom 0.20 eV above r²SCAN's, whose gap is 2.88 eV with the supercell's settings. These values leave out spin–orbit coupling, which narrows the ground state's gap by 0.35 eV. Unless it is said below, a deep level stays put while those edges move, so its depth changes by that edge's shift.", "The formation energies and levels are from single points in our DFT code with r²SCAN, at the same k-point, on the structures that VASP relaxed: the perfect cell's and the defect's at charges of +1, 0, −1, −2 and −3, and also as the trapped hole distorts it. The elements' energies are our DFT code's too, as the chemical potentials are. The structures, the spins, the orbitals that decide which states count and the relaxation that follows a capture are VASP's. So are r²SCAN's own gap and band edges above.", "At a charge of −1, with two unpaired electrons and 84% of the atoms' spin on one Ni, it has 4 O at 1.89 to 2.15 Å, where Bi had 3 O at 2.08 to 2.22 Å, and lies 0.7 Å off the site. At a charge of −2, with one unpaired electron and 84% of the atoms' spin on one Ni, it has 3 O at 1.89 to 2.09 Å, where Bi had 3 O at 2.08 to 2.22 Å, and lies 1.1 Å off the site. At a charge of 0, with one unpaired electron and 77% of the atoms' spin on one Ni, it has 4 O at 1.77 to 1.96 Å, where Bi had 3 O at 2.08 to 2.22 Å, and lies 0.9 Å off the site. At a charge of +1, it has 4 O at 1.75 to 1.91 Å, where Bi had 3 O at 2.08 to 2.22 Å, and lies 0.9 Å off the site. At a charge of −3, it has 3 O at 1.84 to 2.18 Å, where Bi had 3 O at 2.08 to 2.22 Å, and lies 1.4 Å off the site.", "At a charge of 0 the defect can capture an electron from the conduction-band bottom, which frees 2.38 eV. The atoms then move, by 6.8 amu^½ Å in mass-weighted distance, and give 1.11 eV to phonons, so the emission peaks at 1.27 eV. Of that relaxation, 0.29 eV is the correction for the cell's size, mostly for the ions' polarisation beyond it. The motion and its forces are only those within the cell. By the forces that set off that motion, the phonons' mean energy is 57 meV, and so the Huang–Rhys factor is 20. That makes the band 0.59 eV wide at half its height in the cold, and 0.66 eV at 300 K. The two states' parabolas cross 0.36 eV up, which is the classical barrier to capture without light. Any error in HSE06's gap passes into these energies. Stiff modes rule the phonons' mean energy, and far softer ones the atoms' motion, so that Huang–Rhys factor can't be trusted. This isn't the light of a transition within Ni's own d or f shells, which wasn't calculated. In our tests in GaN, this method's emission peaks were 0.15 to 0.9 eV too low.", "O₂ is taken as no richer than at 1000 K and 1 bar, and all else is at 0 K. With the Fermi level less than 0.57 eV below the conduction-band bottom its energy is below zero, so it would form until it had pushed the Fermi level back.", "The level (+1/0) lies inside r²SCAN's own valence band, and would leave the gap if it moved with that edge to HSE06's. Places off the site weren't searched at a charge of −1, and so small an ion may lie lower at one. Only the nearest neighbours are listed, so longer bonds may be left out. In such a compound of Bi, HSE06's gap may be too wide as well as too narrow, and the levels' depths err with it. The edges' error also passes into the formation energies of charged states, and of those with a shallow or localised carrier.", "The remaining notes are on the crystal's structure and ground state.", "The ground state's band edges weren't searched for again with spin–orbit coupling, so its gap with that may be too wide.", "Without spin–orbit coupling, a wide gap in r²SCAN of an oxide of Bi is typically within about 10% of the measured edge of absorption."]}, "run_times": {"this_property": ["Our DFT code, r²SCAN single point (33 atoms, 5×5×5 k-mesh): 23 s on 16 vCPUs (AMD EPYC).", "Our DFT code, r²SCAN single point, 7 runs (66 atoms, 1 k-point): from 29 s to 85 s (spin-polarised, charged cell) on 4 vCPUs (Intel Xeon), summing to 6.5 min.", "Our DFT code, HSE06 single point with band energies (33 atoms, 3×3×3 k-mesh, bands at 2 k-points): 2.2 min on 16 vCPUs (AMD EPYC).", "Our DFT code, r²SCAN single point with band energies, 2 runs (33 atoms, 32 k-points): 27 s (bands at 4 k-points) and 37 s (bands at 12 k-points) on 4 vCPUs.", "Our DFT code, r²SCAN DFPT Γ-point phonons, permittivity and Born charges with their ground state (33 atoms, 3×3×3 k-mesh, further k-points of its own for the field's response): 2.7 min on 16 vCPUs (AMD EPYC).", "pydefect, finite-size charge corrections, 36 runs: 2 to 6 s each on 4 vCPUs, summing to 1.7 min.", "Its runs, timed or not, include those on the perfect crystal, and any on an element, but not those behind its hull of competing phases."]}}